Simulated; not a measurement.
{"formula": "CaPdBN", "space_group": "P4/nmm", "property": "Seebeck coefficient against doping and temperature", "of": {"carriers": "electrons"}, "method": {"name": "Boltzmann equation at a constant relaxation time, on r²SCAN's bands with spin–orbit coupling", "program": "The DFT code and BoltzTraP2 26.3.1", "known_error": "In our tests on six undoped semimetals at 300 K, it had the wrong sign in four, and missed the measured coefficients by 9 to 177 μV/K. In later tests with the DFT code on ScAs and WSi₂, whose bands overlap by over 1 eV, it had the right signs, and missed their small coefficients by up to 7 μV/K. Our only test on a doped crystal whose bands overlap by over 0.1 eV in r²SCAN was Cu₃SbSe₄, which is really a semiconductor, and there it missed measured coefficients by up to 340 μV/K."}, "notes": ["BoltzTraP2 interpolated the bands from 693 k-points that symmetry leaves distinct, and misses further points near the edges by about 1 meV.", "Each mass is that of one parabolic band with as many electrons and the same conductivity or Seebeck coefficient. Those are of the electrons alone, and count the undoped crystal's own among them.", "The values without an axis are for grains of all orientations side by side.", "While one sign of carrier conducts, the coefficient depends on how the relaxation time changes with energy, and not on its length. The second set of values has scattering in proportion to the density of states, which in doped crystals missed measurements by more, nearly always falling short, and sometimes had the wrong sign. Among undoped semimetals it had the measured sign in CoSi, NbP, NbAs, TaAs and ScAs, but on r²SCAN's bands not in Fe₂VAl.", "Doping only moves the Fermi level in the static crystal's bands, which is crude at 10²¹ per cm³. Phonon drag and polarons are left out, and whether the crystal can be so doped or so heated isn't calculated."], "caution": "Some of these results are doubtful; see the notes after them.", "structure": {"origin_choice": 2, "cell": {"a": 3.76, "c": 7.617}, "sites": [["Ca", "2c", 0.25, 0.25, 0.3414], ["Pd", "2a", 0.75, 0.25, 0], ["B", "2c", 0.25, 0.25, 0.8323], ["N", "2c", 0.25, 0.25, 0.6538]], "relaxed_in": "r²SCAN", "starting_structure": "a calculated one from the Materials Cloud three-dimensional crystals database, as copied in the data set Massive Atomic Diversity"}, "values": {"net_doping_per_cm3": [1e+18, 1e+19, 1e+20, 1e+21], "seebeck_coefficient_microvolt_per_K": {"300 K": [-3, -4, -11, -42], "600 K": [-8, -9, -18, -64], "900 K": [-8, -8, -16, -65]}, "seebeck_coefficient_with_scattering_by_density_of_states_microvolt_per_K": {"300 K": [-1, -2, -9, -18], "600 K": [11, 10, 4, -23], "900 K": [21, 20, 16, -15]}, "seebeck_coefficient_by_axis_microvolt_per_K": {"a": {"300 K": [4, 3, -5, -42], "600 K": [2, 1, -9, -60], "900 K": [4, 3, -5, -58]}, "c": {"300 K": [-73, -73, -70, -43], "600 K": [-112, -112, -110, -85], "900 K": [-136, -136, -136, -116]}}, "conductivity_over_relaxation_time_1e18_per_ohm_m_s": {"300 K": [60, 60, 61, 110], "600 K": [74, 74, 75, 110], "900 K": [92, 92, 92, 120]}, "conductivity_over_relaxation_time_by_axis_1e18_per_ohm_m_s": {"a": {"300 K": [82, 82, 82, 140], "600 K": [100, 100, 100, 140], "900 K": [130, 130, 130, 150]}, "c": {"300 K": [15, 15, 17, 44], "600 K": [18, 18, 20, 44], "900 K": [22, 22, 24, 45]}}, "undoped_seebeck_coefficient_microvolt_per_K": {"300 K": -3, "600 K": -8, "900 K": -7}, "undoped_seebeck_coefficient_with_scattering_by_density_of_states_microvolt_per_K": {"300 K": -1, "600 K": 11, "900 K": 21}, "undoped_seebeck_coefficient_by_axis_microvolt_per_K": {"a": {"300 K": 4, "600 K": 2, "900 K": 4}, "c": {"300 K": -73, "600 K": -112, "900 K": -136}}, "undoped_conductivity_over_relaxation_time_1e18_per_ohm_m_s": {"300 K": 60, "600 K": 74, "900 K": 92}, "undoped_conductivity_over_relaxation_time_by_axis_1e18_per_ohm_m_s": {"a": {"300 K": 82, "600 K": 100, "900 K": 130}, "c": {"300 K": 15, "600 K": 18, "900 K": 22}}, "undoped_carriers_of_each_sign_per_cm3": {"300 K": 2.3e+20, "600 K": 3.2e+20, "900 K": 4.5e+20}, "fermi_level_above_the_conduction_band_bottom_eV": {"300 K": [0.13, 0.13, 0.14, 0.26], "600 K": [0.12, 0.13, 0.14, 0.25], "900 K": [0.12, 0.12, 0.13, 0.24]}, "conductivity_mass_in_electron_masses": {"300 K": [0.19, 0.19, 0.2, 0.26], "600 K": [0.22, 0.22, 0.23, 0.28], "900 K": [0.26, 0.26, 0.27, 0.31]}, "seebeck_mass_in_electron_masses": {"300 K": [1.1, 1.1, 1.1, 1.5], "600 K": [1.3, 1.3, 1.3, 1.5], "900 K": [1.4, 1.4, 1.4, 1.5]}, "highest_power_factor_over_relaxation_time_1e10_W_per_m_K2_s": {"300 K": 19, "600 K": 45, "900 K": 50}, "doping_at_that_power_factor_per_cm3": {"300 K": 1e+21, "600 K": 1e+21, "900 K": 1e+21}, "seebeck_coefficient_at_that_power_factor_microvolt_per_K": {"300 K": -42, "600 K": -64, "900 K": -65}, "overlap_of_these_bands_eV": 0.23}, "ground_state": {"method": "r²SCAN", "program": "dft", "energy_above_hull_meV_per_atom": 11, "magnetic_order": "none"}, "notes_on_the_results": {"notes": ["The undoped crystal's own electrons and holes change the coefficient by 10 μV/K or more up to 10²⁰ per cm³ at 300 K, up to 10²¹ at 600 K and up to 10²¹ at 900 K, and the second set's often at heavier doping and lower temperature too. Those values hang on the overlap, and on giving electrons and holes the same relaxation time. r²SCAN can close a real gap. HSE06 gives these bands no gap.", "The bands have an overlap of 0.23 eV, against an overlap of 0.22 eV without spin–orbit coupling. A narrow gap or an overlap can change much with the method, and these results with it.", "Within 0.3 eV of their bottom, the conduction bands have minima at a point near k = (0.21, 0, 0.02) (4 valleys) and at A (one valley, shared by 2 bands, 0.05 eV higher). Here k is in the reciprocal axes of the conventional cell. Valleys with a barrier of under 15 meV between them count as one.", "If the real crystal has a gap, even HSE06 may leave it too narrow or closed, since the structure was relaxed without one, which can move the bonds that set it.", "The undoped values hang on the overlap, and the coefficient above all on the assumption that electrons and holes have the same relaxation time. At 600 and 900 K the two sets disagree even in its sign, so the bands alone don't settle it.", "The highest power factor is sought among the dopings of 10¹⁷ to 10²¹ per cm³ that give the coefficient the carriers' own sign, and leave the Fermi level within 0.5 eV of the overlap. At 300, 600 and 900 K it is still rising at one of those limits. At 300, 600 and 900 K its coefficient is under 100 μV/K in size, so the carriers' own conduction of heat would leave a poor thermoelectric.", "The remaining notes are on the crystal's structure and ground state.", "The ground state's bands, in r²SCAN, touch or overlap only slightly, and that functional can close a real gap."]}, "run_times": {"this_property": ["r²SCAN+SOC single point with band energies, 4 runs (8 atoms, 486 k-points): from 14 s (bands at 50 k-points) to 36 s (bands at 270 k-points) on 16 vCPUs (AMD EPYC), summing to 90 s.", "BoltzTraP2, band interpolation and Boltzmann transport (8 atoms, 4 bands, 693 irreducible k-points): 21 s on 4 vCPUs (AMD EPYC).", "BoltzTraP2, band interpolation and search for valleys (8 atoms, 4 bands, 693 irreducible k-points): 20 s on 4 vCPUs (AMD EPYC).", "Together these used 27 vCPU-minutes."]}}